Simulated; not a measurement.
{"formula": "ZrGa2Al3", "space_group": "C2/c", "property": "relaxed structure and formation energy", "method": {"name": "r²SCAN", "program": "dft", "known_error": "On alloys and other crystals with few anions or none in our tests, it missed measured formation enthalpies by 0.05 eV per atom and volumes by 1.5% on average. Its competing phases and elements may have used any of our builds. Put on one zero, their energies agreed within 0.13 meV per atom in nine of ten, but about one magnetic run in fifty ended in another state."}, "notes": ["A learned potential took the relaxation's first steps, and DFT finished it. No distortion of lower symmetry was looked for, except any that an order of spins or orbitals brings, so the crystal may be unstable against one.", "The hull is built from a list of measured and predicted phases of these elements, in the same method. Most of those were relaxed by a learned potential and then loosely by DFT, which in a few left the potential's cell as it was.", "In our tests the cohesive energies of 22 transition metals missed by 0.4 eV per atom on average, and a compound carries its elements' errors in proportion.", "The states at the Fermi level are averaged over about 0.1 eV.", "A label such as Al1 counts that element's sites, in the structure's order.", "The formation energy is relative to ω-Zr (lower in r²SCAN than its usual form), α-Ga and fcc Al.", "Our list of phases has no other structure of this formula, so none was compared."], "caution": "Some of these results are doubtful; see the notes after them.", "values": {"formation_energy_eV_per_atom": -0.285, "energy_above_hull_meV_per_atom": 86, "cohesive_energy_eV_per_atom": 3.98, "band_gap_eV": 0.0, "states_at_fermi_level_per_eV_per_atom": 0.34, "unenhanced_sommerfeld_coefficient_mJ_per_K2_per_mol_of_atoms": 0.79, "density_g_per_cm3": 5.09, "volume_Å3_per_atom": 16.93, "magnetic_order": "none", "dimensions_of_bonding": 3, "is_polar": false, "nearest_neighbours_Å": {"Ga–Al": 2.59, "Zr–Al": 2.81}, "neighbours": {"Zr": "8 Al at 2.81 to 3.05 Å and 6 Ga (4 at 2.95 and 2 at 3.08 Å)", "Ga": "7 Al at 2.59 to 3.10 Å, 1 Ga at 2.66 Å and 3 Zr (2 at 2.95 and 1 at 3.08 Å)", "Al1": "2 Zr at 2.81 Å, 6 Ga (2 at 2.93, 2 at 2.94 and 2 at 3.10 Å) and 6 Al (2 at 2.95, 2 at 2.96 and 2 at 3.06 Å)", "Al2": "4 Ga at 2.59 to 2.84 Å, 4 Al at 2.66 to 3.06 Å and 3 Zr (1 at 2.95, 1 at 2.98 and 1 at 3.05 Å)"}, "lowest_mixture_of_other_formulas": [{"formula": "ZrGa2Al", "space_group": "I4/mmm", "share_of_atoms": 0.667, "formation_energy_eV_per_atom": -0.557, "structure_is_from": "our own calculations"}, {"formula": "Al", "share_of_atoms": 0.333}], "energy_above_that_mixture_meV_per_atom": 86}, "structure": {"cell": {"a": 5.603, "b": 9.3, "c": 7.799, "beta": 90.47}, "sites": [["Zr", "4e", 0, 0.1313, 0.25], ["Ga", "8f", 0.244, 0.3752, 0.4177], ["Al", "4e", 0, 0.616, 0.25], ["Al", "8f", 0.2498, 0.3739, 0.0851]], "relaxed_in": "r²SCAN", "before_relaxation": {"source": "a calculated one from the Alexandria database", "space_group": "C2/c", "cell": {"a": 5.651, "b": 9.36, "c": 7.864, "beta": 90.43}, "sites": [["Zr", "4e", 0, 0.1314, 0.25], ["Ga", "8f", 0.2436, 0.3756, 0.4176], ["Al", "4e", 0, 0.6167, 0.25], ["Al", "8f", 0.2494, 0.3736, 0.0844]]}}, "notes_on_the_results": {"notes": ["In a separate calculation of its elastic constants at 0 K, a strain lowered the structure's energy, so it came out mechanically unstable. These values are for it undistorted.", "No lower state came from starting with parallel or opposed spins."]}, "run_times": {"relaxation_and_ground_state": ["The learned potential PET-MAD, first guess at the structure, which DFT may not use (12 atoms): 11 s on 4 vCPUs (Intel Xeon).", "r²SCAN single point, 2 runs (12 atoms): 9 s (180 k-points, light settings) and 10 s (48 k-points, spin-polarised) on 4 vCPUs (AMD EPYC).", "r²SCAN single point, 8 runs: from 9 s (12 atoms, 180 k-points, spin-polarised, light settings) to 21 s (24 atoms, 90 k-points, spin-polarised, light settings) on 16 vCPUs, summing to 1.9 min.", "r²SCAN relaxation, 2 runs (12 atoms): 16 s (420 k-points, 3 steps) and 18 s (180 k-points, 6 steps) on 16 vCPUs.", "r²SCAN single point with band energies (12 atoms, 245 k-points, bands at 330 k-points): 12 s on 16 vCPUs (AMD EPYC).", "Together these used 44 vCPU-minutes."]}}